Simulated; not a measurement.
{"formula": "CuMn2CrO6", "space_group": "P1", "property": "magnetic moments under pressure", "method": {"name": "r²SCAN+U (U = 1.7 eV on Mn and 1 eV on Cr), from cells of slightly less and more volume with the shape and atoms relaxed, at 0 K", "program": "dft", "known_error": "In our tests of r²SCAN on three strongly magnetic metals, the net moment's fall with pressure was within 12% of the measured one in two of them, but three times too small in YFe₂, and in 29 crystals whose d ln m/d ln V was 1 or more, another meta-GGA found no magnetic order in half, and typically differed by a factor of two in the rest."}, "notes": ["The remaining notes are on the crystal's structure and ground state.", "r²SCAN binds monovalent Cu in oxides too weakly against divalent Cu and the metal, by about 0.1 eV for each Cu atom in our test against measurement. So it makes Cu₂O unstable against CuO and Cu, though the real one is stable.", "r²SCAN+U can choose the wrong magnetic order, or give one to a crystal that really has none.", "With a U, an order of the d orbitals can distort a crystal far more than it really does."], "caution": "The crystal's structure or ground state is in some doubt; see the notes after the results.", "values": {"log_moment_slope_with_log_volume": 0.38, "hydrostatic_bulk_modulus_GPa": 187}, "structure": {"cell": {"a": 4.878, "b": 4.991, "c": 5.24, "alpha": 63.92, "beta": 89.06, "gamma": 62.34}, "sites": [["Cu", "1a", 0, 0, 0], ["Mn", "1a", 0.2854, 0.4409, 0.8717], ["Mn", "1a", 0.7994, 0.4135, 0.3994], ["Cr", "1a", 0.4885, 0.0295, 0.4674], ["O", "1a", 0.0868, 0.2348, 0.1824], ["O", "1a", 0.1873, 0.2363, 0.674], ["O", "1a", 0.4352, 0.4881, 0.1914], ["O", "1a", 0.5585, 0.5647, 0.6537], ["O", "1a", 0.7089, 0.8753, 0.1985], ["O", "1a", 0.875, 0.9482, 0.6651]], "relaxed_in": "r²SCAN+U (U = 1.7 eV on Mn and 1 eV on Cr)", "starting_structure": "a calculated one from the Alexandria database"}, "ground_state": {"method": "r²SCAN+U", "program": "dft", "energy_above_hull_meV_per_atom": 38, "magnetic_order": "ferrimagnetic", "kind_of_order_is_decided_in_this_method": false}, "notes_on_the_results": {"notes": ["With 2% less and more volume (steps of 0.02 in ln V), and the shape and atoms relaxed, in the same magnetic order, the pressure changes by +3.96 and −3.52 GPa, which is a bulk modulus of 187 GPa. Each 1% of volume changes a by 0.24%, b by 0.28% and c by 0.25%, and the angles too.", "The integral of the spin density's size, which is 1.14 μB per atom, changes by −0.76% when squeezed and by +0.77% when stretched, so d ln m/d ln V is 0.38. The net moment doesn't change.", "The remaining notes are on the crystal's structure and ground state.", "The crystal's relaxation began in space group R3 with 10 atoms in the primitive cell, and didn't keep that symmetry.", "The gap depends on the magnetic order: on the k-points of the final runs in r²SCAN+U, an order with opposed spins at +13.4 meV per Cu or Mn or Cr atom has a gap of about 0.5 eV, where the given order has none.", "The crystal comes out as a metal with its U, which suits insulators: a U favours moments, and an order of charges or orbitals that would open a gap can be missed."]}, "run_times": {"this_property": ["r²SCAN+U relaxation in a fixed cell, 9 runs (20 atoms, 480 k-points, spin-polarised): from 3.8 min to 12 min (both of those: 5 steps) on 16 vCPUs, summing to 72 min."]}}